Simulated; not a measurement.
{"material": "amorphous Hf₇₂Al₂₈ oxide", "nominal_atomic_percent": {"Al": 9.79, "Hf": 25.17, "O": 65.03}, "how_its_cells_were_made": "The learned potential PET-MAD-S 1.6 cooled 6 melts of about 102 atoms (starting temperature 4100 to 4500 K) at 89 to 98 K/ps, with its pressure corrected to DFT's, to 45% of their starting temperature, and then to 300 K in a few ps. VASP, in r²SCAN+rVV10 without spin, then relaxed each glass's atoms and volume at 0 K. Springs kept the hot anions from pairing. So fast a quench leaves more disorder than a real glass has, and the composition may really crystallise or unmix.", "cell": "Number 6 of 6. One cell's values scatter about the glass's.", "atoms_in_the_cell": {"Al": 10, "Hf": 26, "O": 67}, "structure": {"method": "A learned potential's quench, last relaxed in r²SCAN+rVV10 by our DFT code.", "cubic_cell_side_angstrom": 10.573, "positions_angstrom": {"Al": [[9.09, 6.21, 2.9], [1.36, 3.59, 7.26], [4.8, 7.45, 4.83], [4.73, 8.24, 10.23], [7.87, 3.44, 2.41], [2.18, 3.95, 10.54], [1.75, 7.3, 3.99], [8.57, 7.14, 5.92], [6.86, 10.04, 9.54], [1.47, 1.21, 8.52]], "Hf": [[6.72, 9.37, 6.02], [9.69, 9.36, 3.56], [6.37, 8.05, 1.98], [3.45, 6.32, 1.5], [9.81, 2.88, 10.07], [5.96, 5.21, 3.74], [9.76, 6.07, 8.45], [0.98, 4.13, 2.82], [8.85, 1.02, 6.92], [6.91, 3.52, 7.82], [5.48, 4.56, 10.47], [3.64, 9.6, 3.07], [6.21, 6.59, 7.53], [0.8, 7.37, 0.58], [2.85, 6.52, 8.47], [3.65, 9.81, 7.27], [0.66, 9.08, 6.55], [5.94, 1.54, 4.79], [10.19, 9.69, 9.56], [3.91, 2.55, 2.43], [1.18, 0.75, 1.47], [7.88, 0.64, 1.52], [1.28, 1.36, 4.93], [4.05, 3.99, 6.04], [4.46, 1.24, 9.99], [9.29, 4.26, 5.42]], "O": [[8.4, 8.65, 4.94], [2.05, 2.31, 3.16], [6.87, 5.2, 9.2], [8.18, 2.86, 6.28], [4.28, 5.66, 5.04], [4.51, 8.89, 1.42], [10.22, 0.14, 5.22], [7.39, 6.43, 2.59], [2.43, 8.05, 7.19], [3.26, 1.19, 8.36], [8.14, 5.48, 7.01], [7.86, 9.4, 2.4], [3.21, 0.74, 1.11], [5.71, 2.79, 9.3], [5.04, 8.19, 6.52], [9.52, 4.55, 2.42], [7.08, 1.81, 2.96], [3.2, 8.2, 4.53], [1.44, 5.42, 1.06], [0.53, 8.35, 4.63], [6.2, 0.63, 0.27], [2.24, 10.48, 5.97], [6.56, 8.54, 10.47], [5.32, 4.83, 7.34], [5.29, 6.52, 0.62], [1.44, 9.96, 8.4], [10.57, 3.05, 4.45], [5.62, 8.94, 3.93], [0.43, 1.81, 7.13], [4.76, 7.17, 8.77], [6.24, 4.1, 1.75], [10.51, 4.59, 7.06], [4.92, 3.32, 4.11], [5.03, 0.08, 6.01], [1.72, 10.42, 3.26], [2.86, 7.6, 10.39], [7.61, 7.99, 7.29], [2.66, 4.87, 7.31], [4.46, 0.85, 3.49], [4.71, 9.81, 9.17], [2.37, 2.82, 5.91], [9.66, 9.89, 7.62], [9.86, 0.5, 2.32], [0.39, 1.05, 9.99], [9.55, 4.76, 9.91], [7.14, 10.55, 7.83], [3.86, 2.97, 0.41], [2.18, 7.7, 2.3], [5.59, 2.63, 6.46], [3.31, 4.49, 2.37], [8.54, 2.3, 8.64], [1.45, 3.16, 9.05], [10.03, 7.56, 2.26], [9.78, 7.74, 9.85], [4.87, 6.79, 2.99], [7.61, 4.09, 4.08], [1.37, 5.62, 4.0], [8.5, 10.44, 10.24], [3.48, 5.11, 10.07], [6.54, 6.61, 5.27], [0.98, 2.91, 0.98], [8.55, 2.55, 0.99], [10.13, 7.39, 6.9], [9.26, 6.12, 4.65], [0.84, 9.44, 0.65], [7.58, 0.53, 5.34], [1.04, 6.27, 9.2]]}}, "density": {"method": "The volume that VASP's r²SCAN+rVV10 gave after the learned potential's quench.", "known_error": "It was 4% from the measured density (root mean square) in 45 oxide glasses and dense films.", "g_per_cm3": 8.4}, "thermal_conductivity": {"method": "Calculated by the harmonic theory of Allen and Feldman, in r²SCAN+rVV10 without spin, by our plane-wave PAW DFT code. That relaxed the cell's atoms again at its volume, to 0.003 eV/Å, and found its force constants by perturbation theory, at 500 eV and Γ. They were interpolated to 4×4×4 wavevectors, with the long-ranged forces of the Born charges. A mode's diffusivity sums its couplings to the others by the heat flux, and we gave that sum's delta function a Gaussian's standard deviation of 1.2 meV, which is four spacings of the lower half of the modes. The modes have Bose–Einstein statistics, and the structure is frozen at every temperature. Anharmonicity, the long free paths of sound waves, any electrons' heat and a film's interfaces are left out.", "known_error": "It usually reads low, and it failed its check on films. For about 55 bulk oxide glasses at room temperature, it gave a median 0.8 of the measured value, and 0.65 to 1.1 for eight in ten. About a quarter of those were measured as diffusivities, which we multiplied by our own heat capacities. For 19 oxide and nitride films the median was 0.8 too, but that range was 0.5 to 1.6, and it predicted the changes between one laboratory's films no better than assuming none. In–Zn and In–Ga–Zn oxides read 0.45 to 0.75, and no oxide of Hf or Zr could be checked. Other temperatures are nearly unchecked, and the cold values can be much lower still, as Si₃N₄'s was at 100 K.", "at_300_k_w_per_m_k": 0.853, "along_x_y_and_z_at_300_k_w_per_m_k": [0.86, 0.911, 0.789], "by_temperature_w_per_m_k": {"100 K": 0.379, "150 K": 0.547, "200 K": 0.68, "250 K": 0.78, "300 K": 0.853, "400 K": 0.946, "500 K": 0.999, "600 K": 1.03}}, "dielectric_response": {"method": "Perturbation theory in r²SCAN+rVV10 by our DFT code, on a shifted 2×2×2 mesh, with the ions' part from the harmonic modes at Γ. One soft mode can dominate that part in a cell.", "known_error": "These weren't themselves checked against measurements. In 356 oxide cells both constants were a median 2% above those of a method in VASP, whose static constant erred by about 25% against measured oxides. That one was 1.6 to 1.8 times too high for five of nine films with much La or Zr, and only 0.4 to 0.6 of the four highest measured constants, those of Nb₂O₅, SrTa₂O₆, LaLuO₃ and a bismuth borate.", "electronic_dielectric_constant": 4.15, "static_dielectric_constant": 18.8, "mean_born_charges_e": {"Al": 3.02, "Hf": 4.98, "O": -2.38}}, "run_times": ["r²SCAN+rVV10 relaxation, perturbation theory with a field and Allen–Feldman sums in our DFT code (103 atoms): 808 s on 16 vCPUs (AMD EPYC)."]}